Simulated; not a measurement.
{"formula": "C14H13N5O5S", "space_group": "P-1", "property": "refractive index and optical absorption", "method": {"name": "r²SCAN+rVV10 by independent particles, moved to HSE06's gap, without excitons, local fields, phonons or spin–orbit coupling", "program": "dft", "known_error": "In our tests on three crystals of molecules or rare-gas atoms the refractive index was 6 to 9% too high, partly because their relaxed cells are denser than the measured ones."}, "notes": ["Local fields, which are strong in a molecule or a molecular ion, would lower the index most along its bonds, and can halve the birefringence, though they hardly changed a carbonate's.", "The onsets rest on HSE06's gap, which is too narrow in such crystals, and leave out excitons, which lower a real edge and so take back much of that error, or reverse it. In our two tests, that gap lay 0.3 and 0.4 eV above the measured edge of absorption.", "Coordinates of k are in the reciprocal axes of the conventional cell.", "The remaining notes are on the crystal's structure and ground state.", "In a crystal of molecules, the gap in r²SCAN+rVV10 was typically 35 to 45% narrower than by G₀W₀ in our tests."], "caution": "Some of these results are doubtful; see the notes after them.", "structure": {"cell": {"a": 8.706, "b": 8.635, "c": 11.342, "alpha": 76.56, "beta": 71.03, "gamma": 63.38}, "sites": [["C", "2i", 0.0148, 0.0267, 0.2386], ["C", "2i", 0.0315, 0.277, 0.4757], ["C", "2i", 0.0366, 0.6666, 0.0924], ["C", "2i", 0.043, 0.0754, 0.6597], ["C", "2i", 0.0593, 0.819, 0.4233], ["C", "2i", 0.1829, 0.0214, 0.2228], ["C", "2i", 0.2263, 0.8137, 0.407], ["C", "2i", 0.2651, 0.5808, 0.1684], ["C", "2i", 0.2802, 0.6885, 0.0583], ["C", "2i", 0.2865, 0.9176, 0.3063], ["C", "2i", 0.3196, 0.51, 0.755], ["C", "2i", 0.3917, 0.5117, 0.2398], ["C", "2i", 0.433, 0.8548, 0.8984], ["C", "2i", 0.4466, 0.3298, 0.9266], ["H", "2i", 0.0635, 0.8935, 0.8279], ["H", "2i", 0.0513, 0.5012, 0.2644], ["H", "2i", 0.0895, 0.3191, 0.9161], ["H", "2i", 0.1926, 0.5556, 0.8242], ["H", "2i", 0.2325, 0.1005, 0.1441], ["H", "2i", 0.2793, 0.2928, 0.4316], ["H", "2i", 0.3065, 0.7313, 0.4714], ["H", "2i", 0.3317, 0.8719, 0.8549], ["H", "2i", 0.3281, 0.4087, 0.708], ["H", "2i", 0.3337, 0.6172, 0.6867], ["H", "2i", 0.4161, 0.9164, 0.2933], ["H", "2i", 0.4093, 0.9805, 0.9221], ["H", "2i", 0.4363, 0.1986, 0.1659], ["O", "2i", 0.0339, 0.6143, 0.6047], ["O", "2i", 0.2868, 0.1613, 0.6911], ["O", "2i", 0.3203, 0.2874, 0.9656], ["O", "2i", 0.3851, 0.9159, 0.571], ["O", "2i", 0.3834, 0.4226, 0.3421], ["N", "2i", 0.1057, 0.5697, 0.1887], ["N", "2i", 0.1392, 0.7418, 0.0104], ["N", "2i", 0.2007, 0.2267, 0.4852], ["N", "2i", 0.4221, 0.7333, 0.0107], ["N", "2i", 0.4624, 0.4434, 0.8183], ["S", "2i", 0.2534, 0.0829, 0.6084]], "relaxed_in": "r²SCAN+rVV10", "starting_structure": "a measured one from the Crystallography Open Database"}, "values": {"refractive_index_at_long_wavelengths": 1.78, "electronic_permittivity": 3.16, "refractive_index_at_589_nm": 1.82, "refractive_index_at_589_nm_by_polarisation": {"at 39° from b": 1.53, "at 29° from a": 1.94, "at 39° from c": 1.97}, "birefringence_at_long_wavelengths": 0.387, "birefringence_at_589_nm": 0.438, "abbe_number": 23, "onset_of_direct_absorption_at_1_per_μm_eV": 3.84, "onset_above_band_gap_eV": 0.47, "onset_of_direct_absorption_at_10_per_μm_eV": 4.54, "direct_absorption_at_589_nm_per_μm": 0, "efficiency_of_an_ideal_solar_cell_0.5_μm_thick_by_direct_absorption_percent": 0.5}, "ground_state": {"method": "r²SCAN+rVV10", "program": "dft", "energy_above_hull_meV_per_atom": 210, "magnetic_order": "none"}, "notes_on_the_results": {"notes": ["Every transition is moved up by 0.81 eV, which makes the least direct gap 3.42 eV, as in HSE06. The band gap in HSE06 is 3.37 eV, and without phonons nothing is absorbed between the two.", "The transition across r²SCAN+rVV10's least direct gap, at the zone-boundary point k = (0, 0.5, 0), is forbidden or nearly so: its Kane energy 2|p|²/m is under 0.01 eV. The first transition at that point whose mean Kane energy is 1 eV or more lies 1.33 eV higher.", "Direct absorption that is under 1 per μm, but can still matter in a thick piece, begins at the least direct gap of 3.42 eV.", "Some polarisation reaches 1 per μm at 3.43 eV, but from 3.57 to 3.80 eV none does, and only at 4.78 eV do they all. The first polarisation lies at 44° from c and the last at 27° from b, 79° apart. In between, the strongest absorption falls back to 0.00 per μm, at 3.74 eV.", "Up to 10 eV, the mean ε₂, smoothed by 0.1 eV, has peaks of 3.0 at 5.1 eV, 5.2 at 5.9 eV, 1.3 at 7.1 eV and 1.9 at 8.0 eV.", "A weaker band lies below the main absorption, and the onset at 1 per μm may be either's."]}, "run_times": {"this_property": ["HSE06 single point with band energies (76 atoms, 12 k-points, bands at 6 k-points): 27 s on 32 vCPUs (AMD EPYC).", "r²SCAN+rVV10 single point with independent-particle optics (76 atoms, 36 k-points, 308 bands, k·p interpolation between the k-points): 79 s on 16 vCPUs (Intel Xeon).", "r²SCAN+rVV10 single point with independent-particle optics (76 atoms, 36 k-points, 1 k-point for the optics, 105 empty bands): 82 s on 16 vCPUs (Intel Xeon).", "Together these used 57 vCPU-minutes."]}}